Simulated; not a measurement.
{"formula": "CoGe", "space_group": "Pnma", "property": "infrared spectrum", "method": {"name": "r²SCAN+U (U = 2.3 eV on Co), from the harmonic vibrations at Γ and the Born charges, with those charges from Berry phases, and with the electronic permittivity in PBEsol+U (U = 3.32 eV on Co)", "program": "dft", "known_error": "In our tests of r²SCAN on 200 measured infrared and Raman lines of 41 crystals, half of the frequencies were within 1.6% and nine in ten within 7%, soft ones worst, but no intensity was compared with a measurement; none of those tests was on a magnet or was in r²SCAN+U."}, "notes": ["Only a few kinds of bond are examined in naming a mode's motion, so it may also stretch others.", "The lines are at their harmonic, transverse frequencies. Stability away from Γ wasn't calculated. Intensities are areas, averaged over directions and for a mole of the formula as it's written. A relative one has the largest as 100, and is null where symmetry forbids the line. Brackets give the direction of the field that is absorbed. Only the main shares of the kinetic energy are given.", "The remaining notes are on the crystal's structure and ground state.", "r²SCAN can choose the wrong magnetic order, or give one to a crystal that really has none."], "caution": "Some of these results are doubtful; see the notes after them.", "structure": {"cell": {"a": 5.471, "b": 3.121, "c": 6.116}, "sites": [["Co", "4c", 0.0026, 0.25, 0.1984], ["Ge", "4c", 0.1947, 0.25, 0.5659]], "relaxed_in": "r²SCAN", "starting_structure": "a calculated one from the Alexandria database"}, "values": {"infrared_active_lines": 7, "strongest_line_cm-1": 223, "its_intensity_km_per_mol": 426, "total_intensity_km_per_mol": 1222, "highest_polar_longitudinal_frequency_cm-1": 307, "lines": [{"frequency_cm-1": 119, "symmetry": "B1g", "relative_intensity": null, "raman_active": true, "kinetic_energy": "Ge 60%, Co 40%"}, {"frequency_cm-1": 146, "symmetry": "Ag", "relative_intensity": null, "raman_active": true, "kinetic_energy": "Ge 60%, Co 40%"}, {"frequency_cm-1": 156, "symmetry": "Au", "relative_intensity": null, "raman_active": false, "kinetic_energy": "Ge 98%"}, {"frequency_cm-1": 160, "symmetry": "B3g", "relative_intensity": null, "raman_active": true, "kinetic_energy": "Ge 93%"}, {"frequency_cm-1": 160, "symmetry": "B1u (∥ c)", "relative_intensity": 7, "raman_active": false, "kinetic_energy": "Ge 83%, Co 17%"}, {"frequency_cm-1": 167, "symmetry": "B2g", "relative_intensity": null, "raman_active": true, "kinetic_energy": "Ge 67%, Co 33%"}, {"frequency_cm-1": 181, "symmetry": "Ag", "relative_intensity": null, "raman_active": true, "kinetic_energy": "Ge 66%, Co 34%"}, {"frequency_cm-1": 182, "symmetry": "B3u (∥ a)", "relative_intensity": 5, "raman_active": false, "kinetic_energy": "Ge 69%, Co 31%"}, {"frequency_cm-1": 192, "symmetry": "Au", "relative_intensity": null, "raman_active": false, "kinetic_energy": "Co 98%"}, {"frequency_cm-1": 197, "symmetry": "B3g", "relative_intensity": null, "raman_active": true, "kinetic_energy": "Co 93%"}, {"frequency_cm-1": 203, "symmetry": "B3u (∥ a)", "relative_intensity": 7, "raman_active": false, "kinetic_energy": "Co 75%, Ge 25%", "motion": "stretches Co–Ge"}, {"frequency_cm-1": 204, "symmetry": "Ag", "relative_intensity": null, "raman_active": true, "kinetic_energy": "Co 66%, Ge 34%"}, {"frequency_cm-1": 223, "symmetry": "B2u (∥ b)", "relative_intensity": 100, "raman_active": false, "kinetic_energy": "Co 55%, Ge 45%", "motion": "stretches Co–Ge"}, {"frequency_cm-1": 224, "symmetry": "B2g", "relative_intensity": null, "raman_active": true, "kinetic_energy": "Ge 83%, Co 17%"}, {"frequency_cm-1": 224, "symmetry": "B1g", "relative_intensity": null, "raman_active": true, "kinetic_energy": "Co 60%, Ge 40%", "motion": "stretches Co–Ge"}, {"frequency_cm-1": 235, "symmetry": "B2g", "relative_intensity": null, "raman_active": true, "kinetic_energy": "Co 81%, Ge 19%"}, {"frequency_cm-1": 261, "symmetry": "B3u (∥ a)", "relative_intensity": 85, "raman_active": false, "kinetic_energy": "Ge 51%, Co 49%", "motion": "stretches Co–Ge"}, {"frequency_cm-1": 262, "symmetry": "B1u (∥ c)", "relative_intensity": 32, "raman_active": false, "kinetic_energy": "Co 83%, Ge 17%", "motion": "stretches Co–Ge"}, {"frequency_cm-1": 274, "symmetry": "B1u (∥ c)", "relative_intensity": 50, "raman_active": false, "kinetic_energy": "Co 55%, Ge 45%", "motion": "stretches Co–Ge"}, {"frequency_cm-1": 280, "symmetry": "Ag", "relative_intensity": null, "raman_active": true, "kinetic_energy": "Co 60%, Ge 40%", "motion": "stretches Co–Ge"}, {"frequency_cm-1": 283, "symmetry": "B2g", "relative_intensity": null, "raman_active": true, "kinetic_energy": "Co 69%, Ge 31%", "motion": "stretches Co–Ge"}]}, "ground_state": {"method": "r²SCAN", "program": "dft", "energy_above_hull_meV_per_atom": 0, "magnetic_order": "antiferromagnetic"}, "notes_on_the_results": {"notes": ["In r²SCAN the gap is under 0.3 eV, so the crystal was relaxed again in r²SCAN+U, with a U of 2.3 eV on Co. These results are for that crystal, and the structure that is given is the one from which it began. The new cell is 5.0% larger, and its gap on the k-mesh is 0.43 eV. HSE06 gave no electronic permittivity. The response to a field didn't converge with the k-points of our usual mesh, and no finer one was run. So PBEsol stood in for HSE06, with a U of 3.32 eV on Co. In our tests PBEsol+U's value was 8 to 34% above HSE06's in seven magnets, and 81% in one with a narrow gap, so it doesn't compare well with another crystal's in HSE06.", "By symmetry, the optical modes are 4Ag + 2B1g + 4B2g + 2B3g, seen in Raman spectra alone; 3B1u + B2u + 3B3u, seen in infrared spectra alone; and 2Au, seen in neither.", "The second strongest line, at 261 cm⁻¹, is 85% as strong as the strongest, so a small error could make them change places.", "The Born charges, as means over directions and each element's atoms, are −3.68 for Co and 3.68 for Ge.", "The remaining notes are on the crystal's structure and ground state.", "Calculated moments can open a gap as narrow as this crystal's in one that is really a metal, as r²SCAN's do in TaSe₂, though a real gap may also be wider."]}, "run_times": {"this_property": ["r²SCAN+U single point, 6 runs (8 atoms, spin-polarised): from 9 s (54 k-points, light settings) to 43 s (384 k-points) on 4 vCPUs (AMD EPYC), summing to 2.2 min.", "r²SCAN+U search for the lowest filling of the orbitals, 2 runs (8 atoms, 45 k-points, spin-polarised, light settings): 20 to 42 s each on 4 vCPUs (AMD EPYC).", "r²SCAN+U relaxation (8 atoms, 168 k-points, spin-polarised, 6 steps): 18 s on 16 vCPUs (AMD EPYC).", "r²SCAN+U single point with band energies (8 atoms, 360 k-points, bands at 206 k-points, spin-polarised): 28 s on 16 vCPUs (AMD EPYC).", "r²SCAN+U single point with band energies, 2 runs (8 atoms, 360 k-points, spin-polarised): 38 s (bands at 31 k-points) and 42 s (bands at 47 k-points) on 4 vCPUs (AMD EPYC).", "r²SCAN+U finite-difference Γ-point phonons with their ground state (8 atoms, 224 k-points, spin-polarised): 7.8 min on 16 vCPUs (AMD EPYC).", "r²SCAN+U single point with Berry-phase polarisation, 9 runs (8 atoms, 504 k-points, spin-polarised): 71 s to 3.1 min each on 16 vCPUs (AMD EPYC), summing to 21 min.", "HSE06 single point (8 atoms, 72 k-points, spin-polarised): 3.0 min on 16 vCPUs (AMD EPYC).", "HSE06 DFPT permittivity and Born charges with their ground state (8 atoms, 72 k-points, spin-polarised): 43 min on 16 vCPUs (AMD EPYC).", "PBEsol+U single point, 9 runs (8 atoms, spin-polarised): from 7 s (54 k-points, light settings) to 24 s (360 k-points) on 4 vCPUs (AMD EPYC), summing to 98 s.", "PBEsol+U search for the lowest filling of the orbitals, 2 runs (8 atoms, 45 k-points, spin-polarised, light settings): 9 to 21 s each on 4 vCPUs (AMD EPYC).", "PBEsol+U single point with band energies (8 atoms, 360 k-points, bands at 206 k-points, spin-polarised): 22 s on 16 vCPUs (AMD EPYC).", "PBEsol+U single point with band energies, 2 runs (8 atoms, 360 k-points, spin-polarised): 24 s (bands at 15 k-points) and 26 s (bands at 20 k-points) on 4 vCPUs (AMD EPYC).", "PBEsol+U DFPT permittivity and Born charges with their ground state (8 atoms, 360 k-points, 4,032-point k-mesh for the field's response in a reduced basis, spin-polarised): 15 min on 32 vCPUs (AMD EPYC).", "Together these used 29 vCPU-hours."]}}